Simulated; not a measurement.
{"formula": "Sr2Ag3AuSn4", "space_group": "P-4m2", "property": "orbital make-up of the electronic states", "method": {"name": "r²SCAN, with Löwdin's projections of the states", "program": "our DFT code", "known_error": "In our tests on 61 crystals, our DFT code and VASP agreed within 0.05 eV on a centre and 1 point on a share nine times in ten, but another choice of orbitals often changes a share by 10 to 60% of itself, and typically moves a centre by 0.1 eV, or by 0.3 for an early metal's d and 0.7 for a metal's p."}, "notes": ["Our DFT code projects the states on free atoms' orbitals, made orthogonal by Löwdin's method, and our own script averages over energy, so counts and shares are approximate.", "A shell's centre is the mean energy of the middle 80% of its filled states, over all its element's atoms, and its marks are the means around their 10% and 90% points. Its count includes its share of the bonds, so a formally empty shell has one too.", "Energies are from the Fermi level, and states are counted down to −12 eV, or −17 for Sn 5s and Sn 5p. A shell may have gaps between its marks, so its centre is a mean and needn't be a level. Weight in a distant band can pull a mark far out, and the centre too.", "Densities of states are of both spins, and are converged to about 5%, except beside narrow peaks and in dips. Those at the Fermi level are averaged over about 0.1 eV, so beside a steep edge they take in its tail.", "The rest of the states lies in shells that aren't named, such as most elements' outer s, or in no orbital, as between the atoms. Most metals' empty p shells aren't projected on, so their neighbours' counts and shares take in part of that weight.", "The empty d shell of Sr is projected on for the shares, and not for the counts.", "The d shell of Sr is wide enough to take in part of the neighbours' states, so its weight at the Fermi level can be too high.", "These states are calculated without spin–orbit coupling, which would split Au 5d and Sn 5p."], "structure": {"cell": {"a": 4.684, "c": 11.587}, "sites": [["Sr", "2g", 0, 0.5, 0.2391], ["Ag", "1a", 0, 0, 0], ["Ag", "2g", 0, 0.5, 0.6389], ["Au", "1b", 0.5, 0.5, 0], ["Sn", "1c", 0.5, 0.5, 0.5], ["Sn", "1d", 0, 0, 0.5], ["Sn", "2g", 0, 0.5, 0.872]], "relaxed_in": "r²SCAN", "starting_structure": "a calculated one from the Alexandria database"}, "values": {"filled_shells": {"Ag 4d": {"electrons_per_atom": 9.8, "centre_eV": -5.23, "lower_mark_eV": -5.9, "upper_mark_eV": -4.2}, "Au 5d": {"electrons_per_atom": 9.7, "centre_eV": -4.77, "lower_mark_eV": -5.7, "upper_mark_eV": -3.5}, "Sn 5s": {"electrons_per_atom": 1.6, "centre_eV": -7.33, "lower_mark_eV": -9.3, "upper_mark_eV": -2.3}, "Sn 5p": {"electrons_per_atom": 3.2, "centre_eV": -2.59, "lower_mark_eV": -6.0, "upper_mark_eV": -0.4}}, "states_at_the_fermi_level_per_eV_per_atom": 0.38, "mean_states_per_eV_per_atom_in_ranges_from_the_fermi_level": {"−1.5 to 0 eV": 0.47, "−0.3 to 0 eV": 0.44, "0 to 0.3 eV": 0.37, "0 to 1.5 eV": 0.29}, "shares_at_the_fermi_level_percent": {"Sn 5p": 56, "Sr 4d": 19, "Sn 5s": 6, "Ag 4d": 5, "Au 5d": 3, "the rest": 10}, "states_at_the_fermi_level_per_eV_per_atom_of_its_element": {"Sr 4d": 0.35, "Ag 4d": 0.068, "Au 5d": 0.13, "Sn 5s": 0.06, "Sn 5p": 0.53}}, "ground_state": {"method": "r²SCAN", "program": "our DFT code", "energy_above_hull_meV_per_atom": 24, "magnetic_order": "none"}, "notes_on_the_results": {"notes": ["Within 1.5 eV of the Fermi level the density of states, per eV and atom and averaged over about 0.1 eV, is highest (0.52) at −1.10 eV. It stays above half of that from −2.68 to +0.88 eV, which reaches beyond those 1.5 eV. Within 1.5 eV of the Fermi level it is lowest (0.18) at +1.05 eV."]}, "run_times": {"this_property": ["Our DFT code, r²SCAN single point with density of states, 2 runs (10 atoms, 192 k-points, 1,176-point k-mesh for the density of states): 35 to 39 s each on 16 vCPUs (AMD EPYC).", "Of these, the runs added for the analysis of the shells (methods run: r²SCAN) used 9.3 vCPU-minutes.", "Of these, the runs added for the analysis of the Fermi level (methods run: r²SCAN) used 10 vCPU-minutes.", "A calculation may also rest on runs that weren't added for it."]}}